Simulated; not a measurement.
{"formula": "V2In", "space_group": "I4/mmm", "property": "orbital make-up of the electronic states", "method": {"name": "r²SCAN, with Löwdin's projections of the states", "program": "our DFT code", "known_error": "In our tests on 61 crystals, our DFT code and VASP agreed within 0.05 eV on a centre and 1 point on a share nine times in ten, but another choice of orbitals often changes a share by 10 to 60% of itself, and typically moves a centre by 0.1 eV, or by 0.3 for an early metal's d and 0.7 for a metal's p."}, "notes": ["Our DFT code projects the states on free atoms' orbitals, made orthogonal by Löwdin's method, and our own script averages over energy, so counts and shares are approximate.", "A shell's centre is the mean energy of the middle 80% of its filled states, over all its element's atoms, and its marks are the means around their 10% and 90% points. Its count includes its share of the bonds, so a formally empty shell has one too.", "Energies are from the Fermi level, and states are counted down to −17 eV. A shell may have gaps between its marks, so its centre is a mean and needn't be a level. Weight in a distant band can pull a mark far out, and the centre too.", "Densities of states are of both spins, and are converged to about 5%, except beside narrow peaks and in dips. Those at the Fermi level are averaged over about 0.1 eV, so beside a steep edge they take in its tail.", "The rest of the states lies in shells that aren't named, such as most elements' outer s, or in no orbital, as between the atoms. Most metals' empty p shells aren't projected on, so their neighbours' counts and shares take in part of that weight.", "These states are calculated without spin–orbit coupling, which would split In 5p.", "The remaining notes are on the crystal's structure and ground state.", "r²SCAN can give a metal moments that are too large, or that the real one lacks, and can choose the wrong order."], "values": {"filled_shells": {"V 3d": {"electrons_per_atom": 4.0, "centre_eV": -1.11, "lower_mark_eV": -2.8, "upper_mark_eV": -0.2}, "In 5s": {"electrons_per_atom": 1.1, "centre_eV": -6.06, "lower_mark_eV": -8.3, "upper_mark_eV": -2.8}, "In 5p": {"electrons_per_atom": 2.5, "centre_eV": -2.77, "lower_mark_eV": -6.3, "upper_mark_eV": -0.7}}, "states_at_the_fermi_level_per_eV_per_atom": 1.11, "mean_states_per_eV_per_atom_in_ranges_from_the_fermi_level": {"−1.5 to 0 eV": 1.46, "−0.3 to 0 eV": 1.28, "0 to 0.3 eV": 0.9, "0 to 1.5 eV": 0.52}, "shares_at_the_fermi_level_percent": {"V 3d": 90, "In 5p": 5, "In 5s": 1, "the rest": 4}, "states_at_the_fermi_level_per_eV_per_atom_of_its_element": {"V 3d": 1.49, "In 5s": 0.027, "In 5p": 0.18}}, "structure": {"cell": {"a": 3.242, "c": 9.335}, "sites": [["V", "4e", 0, 0, 0.3128], ["In", "2a", 0, 0, 0]], "relaxed_in": "r²SCAN", "starting_structure": "a calculated one from the Alexandria database"}, "ground_state": {"method": "r²SCAN", "program": "our DFT code", "energy_above_hull_meV_per_atom": 22, "magnetic_order": "antiferromagnetic"}, "notes_on_the_results": {"notes": ["Within 1.5 eV of the Fermi level the density of states, per eV and atom and averaged over about 0.1 eV, is highest (2.03) at −0.60 eV. It stays above half of that from −1.43 to +0.08 eV. Within 1.5 eV of the Fermi level it is lowest (0.028) at +0.85 eV."]}, "run_times": {"this_property": ["Our DFT code, r²SCAN single point with density of states (3 atoms, 12×12×12 k-mesh, 21×21×21 k-mesh for the density of states, spin-polarised): 27 s on 16 vCPUs (AMD EPYC)."]}}